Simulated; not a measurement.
{"formula": "KLi4NbO5", "space_group": "P-1", "property": "point defect", "of": {"defect": "Ti on Nb's site"}, "method": {"name": "r²SCAN supercell at one k-point, searched from several starting structures in PBEsol, relaxed in VASP, given its energies by single points in our DFT code, corrected for its size, and set against HSE06's band edges", "program": "VASP 6.6.1 for the supercells' structures, with our DFT code for their energies, our DFT code for the band edges and the permittivity, and pydefect 0.10.1 for the correction", "known_error": "Twenty-four acceptors' levels were 0.26 eV from measured ones on average, and mostly too deep; formation energies were 0.5 eV off for Schottky and Frenkel pairs, nearly all in halides, and a like calculation of neutral oxygen vacancies was 0.8 eV off. All those tests but the oxygen vacancies' had VASP's energies for the supercells, and not our DFT code's. The cells weren't relaxed again in our DFT code, which would usually change the energies only slightly. A capture's relaxation and emission peak are more sensitive to that."}, "notes": ["Charges from +3 to −1 were calculated, in a supercell of 88 atoms whose images lie 10.3 Å apart. There, at one mean-value k-point, away from Γ, VASP relaxed 15 defect structures with PBEsol, and then, with r²SCAN, the best at each charge that the defect held. A relaxation stops, often at its first step in the second functional, once it is predicted to gain under 4 meV more in the first or 8 meV in the second, and that gain is counted. One that runs out of steps may have up to 50 meV left. The size correction (after Kumagai and Oba) uses a static permittivity of 9.7 to 13.5 by axis.", "Where Ti has a partly filled d or f shell, its levels are less sure, since r²SCAN misplaces such a shell.", "Only the nearest neighbours are listed, so longer bonds may be left out. In such a compound of Nb, HSE06's gap may be too wide as well as too narrow, and the levels' depths err with it. The edges' error also passes into the formation energies of charged states, and of those with a shallow or localised carrier.", "The remaining notes are on the crystal's structure and ground state.", "In a wide-gap oxide of Ti, V, Nb, Ta, Mo or W, the gap in r²SCAN is typically 0 to 15% below the measured edge of absorption, by our tests."], "caution": "Some of these results are doubtful; see the notes after them.", "structure": {"cell": {"a": 5.774, "b": 5.886, "c": 8.212, "alpha": 88.22, "beta": 79.08, "gamma": 60.74}, "sites": [["K", "2i", 0.1139, 0.237, 0.0829], ["Li", "2i", 0.0952, 0.6107, 0.4159], ["Li", "2i", 0.1603, -0.0018, 0.3788], ["Li", "2i", 0.3859, 0.6637, 0.1142], ["Li", "2i", 0.4079, 0.3956, 0.602], ["Nb", "2i", 0.3558, 0.9396, 0.6988], ["O", "2i", 0.0221, 0.8158, 0.2257], ["O", "2i", 0.2408, 0.7562, 0.553], ["O", "2i", 0.2799, 0.2351, 0.4659], ["O", "2i", 0.424, 0.7125, 0.869], ["O", "2i", 0.474, 0.1649, 0.7785]], "relaxed_in": "r²SCAN", "starting_structure": "a calculated one from the Materials Project"}, "values": {"host_band_gap_eV": 5.59, "stable_charges": null, "transition_levels": [{"charges": "+2/+1", "above_valence_band_eV": null, "below_conduction_band_eV": null}, {"charges": "+1/0", "above_valence_band_eV": null, "below_conduction_band_eV": null}, {"charges": "0/-1", "above_valence_band_eV": 1.37, "below_conduction_band_eV": 4.22}], "formation_energy_with_fermi_level_at_valence_band_top_eV": {"+2": 0.31, "+1": null, "0": 1.42, "-1": 2.79}, "formation_energy_with_fermi_level_in_mid_gap_eV": 0.0, "growth_for_these_energies": {"favours_the_defect": "most", "chemical_potentials_from_elements_at_0_K_eV": {"Ti": -9.13, "Nb": -9.34}, "in_equilibrium_with": ["O₂ gas at 1000 K and 1 bar", "solid KLi₆NbO₆ from OQMD", "solid KLi₃TiO₄ from the Materials Project"]}, "unpaired_electrons": {"+2": 1, "+1": 0, "0": 1, "-1": 0}, "capture_of_a_carrier": {"charge_before": 0, "captures": "electron", "zero_phonon_line_eV": 4.22, "relaxation_energy_eV": null, "mean_phonon_energy_meV": null, "huang_rhys_factor": null, "classical_barrier_to_nonradiative_capture_eV": null, "emission_peak_if_radiative_eV": null, "emission_width_at_300_K_eV": null}}, "ground_state": {"method": "r²SCAN", "program": "our DFT code", "energy_above_hull_meV_per_atom": 0, "magnetic_order": "none"}, "notes_on_the_results": {"notes": ["Aligned by the mean electrostatic potential, HSE06's valence-band top lies 0.75 eV below r²SCAN's, and its conduction-band bottom 0.38 eV above r²SCAN's, whose gap is 4.46 eV with the supercell's settings. Unless it is said below, a deep level stays put while those edges move, so its depth changes by that edge's shift.", "The formation energies and levels are from single points in our DFT code with r²SCAN, at the same k-point, on the structures that VASP relaxed: the perfect cell's and the defect's at charges of +3, +2, +1, 0 and −1. The elements' energies are our DFT code's too, as the chemical potentials are. The structures, the spins, the orbitals that decide which states count and the relaxation that follows a capture are VASP's. So are r²SCAN's own gap and band edges above, and the energy by which the perfect crystal traps a carrier, which therefore compares only roughly with the energies here.", "At a charge of −1, it has 5 O at 1.82 to 2.07 Å, where Nb had 5 O at 1.86 to 2.05 Å. At a charge of 0, with one unpaired electron and 83% of the atoms' spin on two O, it has 5 O at 1.79 to 1.97 Å, where Nb had 5 O at 1.86 to 2.05 Å. At a charge of +2, with one unpaired electron and 81% of the atoms' spin on two O, it has 5 O at 1.83 to 2.07 Å, where Nb had 5 O at 1.86 to 2.05 Å (of which 1 O is now 2.30 Å away), and lies 0.6 Å off the site, and one O atom has moved 1.6 Å off its site, and two O have formed a bond of 1.36 Å.", "At a charge of +1 it or the atoms near it can rearrange, but the best such structure that was found misses being stable by 0.13 eV where it comes nearest: it has 6 O at 1.88 to 2.08 Å, where Nb had 5 O at 1.86 to 2.05 Å, and lies 0.4 Å off the site, and one O atom has moved 0.9 Å off its site, and two O have formed a bond of 1.51 Å.", "At a charge of 0 the defect can capture an electron from the conduction-band bottom, which frees 4.22 eV. The energy that the atoms then give to phonons is too sensitive to the small forces that were left on the initial structure, so it isn't given, and nor is what follows from it. Any error in HSE06's gap passes into these energies. Transitions within Ti's own d or f shells weren't calculated. The electron is taken from its band's edge, though by this method it first traps itself in this crystal, by 0.87 eV, which would lower the zero-phonon line by as much.", "The closed shell at a charge of +1 came out unstable beside a stable open one, from whose structure it wasn't started. So a lower form or spin of it may have been missed, and its energy and levels aren't settled.", "These numbers aren't settled, and are only for information. The charges that came out stable are +2, 0 and −1. With the Fermi level at the valence-band top, the formation energy came out at 0.99 eV at a charge of +1. Counted from the valence-band top, the runs put the level (+2/0) at 0.56 eV.", "With the Fermi level at the valence-band top, the formation energy is 2.05 eV at a charge of +3. By these runs that charge is never stable, and in a larger cell the defect may not keep it.", "O₂ is taken as no richer than at 1000 K and 1 bar, and all else is at 0 K. With the Fermi level less than 2.80 eV below the conduction-band bottom its energy is below zero, so it would form until it had pushed the Fermi level back."]}, "run_times": {"this_property": ["Our DFT code, r²SCAN single point (22 atoms, 48 k-points): 10 s on 4 vCPUs (AMD EPYC).", "Our DFT code, HSE06 single point with band energies (22 atoms, 24 k-points, bands at 5 k-points): 2.1 min on 16 vCPUs (AMD EPYC).", "Our DFT code, r²SCAN single point with band energies (22 atoms, 75 k-points, bands at 4 k-points): 7 s on 16 vCPUs (AMD EPYC).", "Our DFT code, r²SCAN DFPT Γ-point phonons, permittivity and Born charges with their ground state (22 atoms, 48 k-points, further k-points of its own for the field's response): 42 s on 16 vCPUs (AMD EPYC).", "pydefect, finite-size charge corrections, 18 runs: 2 to 3 s each on 4 vCPUs (AMD EPYC), summing to 41 s.", "Our DFT code, r²SCAN single point, 6 runs (88 atoms, 1 k-point): from 33 s (charged cell) to 2.7 min (spin-polarised, charged cell) on 4 vCPUs (Intel Xeon), summing to 8.4 min.", "Its runs, timed or not, include those on the perfect crystal, and any on an element, but not those behind its hull of competing phases."]}}